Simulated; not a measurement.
{"material": "amorphous Si₇₀B₁₅Y₁₅ oxide", "nominal_atomic_percent": {"B": 5.26, "O": 64.91, "Si": 24.56, "Y": 5.26}, "how_its_cells_were_made": "The learned potential PET-MAD-S 1.6 cooled 6 melts of about 98 atoms (starting temperature 4100 to 4500 K) at 110 to 120 K/ps, with its pressure corrected to DFT's, to 45% of their starting temperature, and then to 300 K in a few ps. VASP, in r²SCAN+rVV10 without spin, then relaxed each glass's atoms and volume at 0 K. Springs kept the hot anions from pairing. So fast a quench leaves more disorder than a real glass has, and the composition may really crystallise or unmix.", "caution": "Some of these results are doubtful; see the notes after them.", "cell": "Number 6 of 6. One cell's values scatter about the glass's.", "atoms_in_the_cell": {"B": 5, "O": 65, "Si": 25, "Y": 5}, "structure": {"method": "A learned potential's quench, last relaxed in r²SCAN+rVV10 by our DFT code.", "cubic_cell_side_angstrom": 11.05, "positions_angstrom": {"B": [[8.81, 7.38, 2.6], [4.68, 1.07, 0.58], [3.11, 8.84, 5.54], [8.29, 10.05, 1.3], [1.58, 8.43, 1.13]], "O": [[7.74, 1.63, 2.94], [0.32, 2.65, 5.34], [5.72, 7.51, 8.53], [4.49, 4.7, 5.23], [7.03, 4.68, 5.55], [1.99, 0.94, 1.84], [3.66, 6.95, 2.56], [4.52, 10.83, 1.38], [9.6, 0.97, 8.06], [9.26, 8.51, 5.65], [6.04, 3.84, 3.26], [8.45, 9.07, 0.37], [7.65, 0.06, 9.51], [1.79, 0.45, 5.01], [0.48, 10.11, 6.83], [8.21, 7.13, 7.66], [9.84, 6.53, 2.87], [7.86, 9.82, 7.43], [1.51, 9.43, 9.09], [2.91, 2.65, 4.92], [4.66, 4.79, 1.31], [6.55, 8.35, 5.91], [7.05, 10.35, 1.83], [3.43, 9.67, 6.56], [2.82, 4.59, 3.2], [4.72, 2.14, 1.69], [8.84, 4.44, 1.66], [3.49, 1.31, 10.79], [6.82, 5.06, 8.58], [8.64, 3.58, 7.32], [5.55, 0.65, 4.2], [8.1, 10.71, 4.58], [1.57, 3.17, 0.56], [5.12, 8.99, 3.06], [0.25, 7.56, 7.67], [5.19, 0.46, 8.33], [10.66, 10.18, 4.31], [1.97, 4.95, 5.86], [9.35, 10.82, 1.7], [1.91, 8.94, 4.87], [0.7, 8.41, 1.96], [1.75, 1.83, 7.36], [5.84, 1.06, 10.88], [10.95, 5.3, 0.65], [9.1, 2.08, 0.71], [6.75, 2.47, 8.82], [8.76, 8.63, 3.12], [10.31, 1.8, 3.1], [1.0, 4.48, 9.44], [7.39, 1.99, 5.55], [8.77, 3.77, 9.93], [2.78, 7.04, 9.01], [9.95, 9.58, 8.9], [0.05, 4.28, 3.11], [3.96, 9.49, 9.37], [6.75, 3.48, 0.62], [3.95, 7.84, 5.1], [2.54, 8.47, 0.25], [1.14, 1.15, 10.09], [7.61, 6.85, 10.23], [5.86, 6.45, 3.86], [5.87, 8.45, 0.57], [9.19, 3.7, 4.7], [2.38, 5.62, 0.65], [7.8, 7.0, 1.75]], "Si": [[7.97, 8.35, 6.61], [8.04, 3.45, 5.78], [10.21, 5.18, 2.08], [6.33, 1.0, 9.36], [1.97, 1.6, 0.4], [1.69, 1.92, 5.75], [9.11, 1.3, 2.15], [4.68, 7.56, 3.68], [7.04, 6.67, 8.71], [5.59, 3.54, 1.73], [7.39, 7.83, 0.41], [8.35, 3.49, 0.47], [10.51, 3.1, 4.04], [5.88, 4.94, 4.45], [3.35, 5.49, 1.94], [7.7, 3.74, 8.66], [0.22, 9.09, 8.1], [7.12, 0.94, 4.3], [9.18, 9.53, 4.39], [2.77, 8.47, 9.67], [5.62, 9.64, 1.65], [2.98, 4.34, 4.81], [1.24, 4.65, 0.0], [0.88, 10.13, 5.27], [8.82, 10.67, 8.46]], "Y": [[3.61, 0.84, 3.29], [5.4, 9.32, 7.51], [10.99, 2.35, 8.77], [1.53, 5.92, 7.76], [2.96, 0.28, 8.74]]}}, "density": {"method": "The volume that VASP's r²SCAN+rVV10 gave after the learned potential's quench.", "known_error": "It was 4% from the measured density (root mean square) in 45 oxide glasses and dense films.", "g_per_cm3": 2.76}, "thermal_conductivity": {"method": "Calculated by the harmonic theory of Allen and Feldman, in r²SCAN+rVV10 without spin, by our plane-wave PAW DFT code. That relaxed the cell's atoms again at its volume, to 0.003 eV/Å, and found its force constants by perturbation theory, at 500 eV and Γ. They were interpolated to 4×4×4 wavevectors, with the long-ranged forces of the Born charges. A mode's diffusivity sums its couplings to the others by the heat flux, and we gave that sum's delta function a Gaussian's standard deviation of 1.5 meV, which is four spacings of the lower half of the modes. The modes have Bose–Einstein statistics, and the structure is frozen at every temperature. Anharmonicity, the long free paths of sound waves, any electrons' heat and a film's interfaces are left out.", "known_error": "It usually reads low, and it failed its check on films. For about 55 bulk oxide glasses at room temperature, it gave a median 0.8 of the measured value, and 0.65 to 1.1 for eight in ten. About a quarter of those were measured as diffusivities, which we multiplied by our own heat capacities. For 19 oxide and nitride films the median was 0.8 too, but that range was 0.5 to 1.6, and it predicted the changes between one laboratory's films no better than assuming none. In–Zn and In–Ga–Zn oxides read 0.45 to 0.75, and no oxide of Hf or Zr could be checked. Other temperatures are nearly unchecked, and the cold values can be much lower still, as Si₃N₄'s was at 100 K.", "at_300_k_w_per_m_k": 0.747, "along_x_y_and_z_at_300_k_w_per_m_k": [0.683, 0.827, 0.73], "by_temperature_w_per_m_k": {"100 K": 0.381, "150 K": 0.52, "200 K": 0.618, "250 K": 0.691, "300 K": 0.747, "400 K": 0.825, "500 K": 0.875, "600 K": 0.909}}, "dielectric_response": {"method": "Perturbation theory in r²SCAN+rVV10 by our DFT code, on a shifted 2×2×2 mesh, with the ions' part from the harmonic modes at Γ. One soft mode can dominate that part in a cell.", "known_error": "These weren't themselves checked against measurements. In 356 oxide cells both constants were a median 2% above those of a method in VASP, whose static constant erred by about 25% against measured oxides. That one was 1.6 to 1.8 times too high for five of nine films with much La or Zr, and only 0.4 to 0.6 of the four highest measured constants, those of Nb₂O₅, SrTa₂O₆, LaLuO₃ and a bismuth borate.", "electronic_dielectric_constant": 2.47, "static_dielectric_constant": 5.87, "mean_born_charges_e": {"B": 2.12, "O": -1.68, "Si": 3.25, "Y": 3.5}}, "notes_on_the_results": {"caution": ["In this cell, as last relaxed in r²SCAN+rVV10 by our DFT code, boron has only two neighbours within 2 Å at 1 of 5 sites. The learned potential's fast quench often leaves such atoms, which a real glass needn't have. In r²SCAN+rVV10, cells with them typically have a harmonic mode at 1,800 to 2,100 cm⁻¹, which cells without them lack."]}, "run_times": ["r²SCAN+rVV10 relaxation, perturbation theory with a field and Allen–Feldman sums in our DFT code (100 atoms): 420 s on 16 vCPUs (AMD EPYC)."]}